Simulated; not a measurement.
{"formula": "K2CdSiO4", "space_group": "Pca2_1", "property": "orbital make-up of the electronic states", "method": {"name": "r²SCAN, with Löwdin's projections of the states", "program": "our DFT code", "known_error": "In our tests on 61 crystals, our DFT code and VASP agreed within 0.05 eV on a centre and 1 point on a share nine times in ten, but another choice of orbitals often changes a share by 10 to 60% of itself, and typically moves a centre by 0.1 eV, or by 0.3 for an early metal's d and 0.7 for a metal's p."}, "notes": ["Our DFT code projects the states on free atoms' orbitals, made orthogonal by Löwdin's method, and our own script averages over energy, so counts and shares are approximate.", "A shell's centre is the mean energy of the middle 80% of its filled states, over all its element's atoms, and its marks are the means around their 10% and 90% points. Its count includes its share of the bonds, so a formally empty shell has one too.", "What a shell has below the lowest energy that is counted, as in the 2s bands of N, O and F, is left out, so its count can be short.", "In our tests against measurement (in arXiv:1505.05245 and arXiv:2007.11150), r²SCAN put the d states of Zn and Cd 1.6 to 3.2 eV too high.", "Energies are from the valence-band top, and states are counted down to −12 eV, or −17 for K 3p and Cd 4d. A shell may have gaps between its marks, so its centre is a mean and needn't be a level. Weight in a distant band can pull a mark far out, and the centre too.", "The shares of the highest filled and the lowest empty state are means over any states that are degenerate with them. Those within 0.3 eV can differ, since a flatter band nearby can outweigh that state.", "The remaining notes are on the crystal's structure and ground state.", "The gap in r²SCAN is typically 20 to 30% too narrow, by our tests."], "caution": "Some of these results are doubtful; see the notes after them.", "values": {"filled_shells": {"K 3p": {"electrons_per_atom": 6.0, "centre_eV": -12.03, "lower_mark_eV": -12.4, "upper_mark_eV": -11.6}, "Cd 4d": {"electrons_per_atom": 9.9, "centre_eV": -6.36, "lower_mark_eV": -6.8, "upper_mark_eV": -4.3}, "Si 3p": {"electrons_per_atom": 0.9, "centre_eV": -3.15, "lower_mark_eV": -5.3, "upper_mark_eV": -1.7}, "O 2p": {"electrons_per_atom": 5.3, "centre_eV": -1.81, "lower_mark_eV": -4.8, "upper_mark_eV": -0.2}}, "shares_within_0.3_eV_of_the_valence_band_top_percent": {"O 2p": 94, "Cd 4d": 3, "the rest": 2}, "shares_within_0.3_eV_of_the_conduction_band_bottom_percent": {"O 2p": 10, "the rest": 90}, "shares_of_the_highest_filled_state_percent": {"O 2p": 94, "Cd 4d": 4, "the rest": 2}, "shares_of_the_lowest_empty_state_percent": {"O 2p": 8, "the rest": 92}}, "structure": {"cell": {"a": 11.236, "b": 5.611, "c": 15.979}, "sites": [["K", "4a", 0.0089, 0.0162, 0], ["K", "4a", 0.0145, 0.5009, 0.3814], ["K", "4a", 0.2345, 0.5591, 0.7562], ["K", "4a", 0.2417, 0.0433, 0.6219], ["Cd", "4a", 0.0123, 0.5151, 0.1301], ["Cd", "4a", 0.243, 0.0413, 0.8776], ["Si", "4a", 0.0105, 0.0255, 0.251], ["Si", "4a", 0.233, 0.5195, 0.5093], ["O", "4a", -0.0068, 0.2649, 0.742], ["O", "4a", 0.0292, 0.8533, 0.6615], ["O", "4a", 0.0786, 0.8934, 0.8272], ["O", "4a", 0.1104, 0.3723, 0.5321], ["O", "4a", 0.1452, 0.1262, 0.2726], ["O", "4a", 0.184, 0.3454, 0.9509], ["O", "4a", 0.194, 0.7638, 0.4605], ["O", "4a", 0.1963, 0.5832, 0.0959]], "relaxed_in": "r²SCAN", "starting_structure": "a calculated one from the Materials Project"}, "ground_state": {"method": "r²SCAN", "program": "our DFT code", "energy_above_hull_meV_per_atom": 1, "magnetic_order": "none"}, "notes_on_the_results": {"notes": ["The highest energy at which K 3p holds most of the states is −11.51 eV, and the next band begins 4.45 eV above that.", "The rest of the states lies in shells that aren't named, such as most elements' outer s, or in no orbital, as between the atoms. At the conduction-band bottom it is so large that the named shells are a poor description. Most metals' empty p shells aren't projected on, so their neighbours' counts and shares take in part of that weight."]}, "run_times": {"this_property": ["Our DFT code, r²SCAN single point with density of states (64 atoms, 45 k-points, 200-point k-mesh for the density of states): 11 min on 16 vCPUs (Intel Xeon)."]}}